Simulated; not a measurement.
{"formula": "ZrTe3", "space_group": "P2_1/m", "property": "pair of antisites", "of": {"defect": "Te and Zr on each other's sites", "ends_as": "another defect, in which an exchanged atom lies far from the site that it was given", "charge": 0}, "method": {"name": "r²SCAN+rVV10 supercell, relaxed in a fixed cell", "program": "dft", "known_error": "It wasn't checked against measurement; in seven tests a larger cell changed it by up to 0.34 eV, and may change it by more where the two atoms aren't neighbours or leave their sites."}, "notes": ["Two nearby atoms of unlike elements, from among Te and Zr, were exchanged in a supercell of 48 atoms that repeats every 11.1 Å, and all atoms were relaxed in the fixed cell.", "An element's sites are numbered in the order in which the structure lists them.", "The values leave out spin–orbit coupling."], "structure": {"cell": {"a": 5.902, "b": 3.944, "c": 10.241, "beta": 97.89}, "sites": [["Zr", "2e", 0.2104, 0.25, 0.3332], ["Te", "2e", 0.0706, 0.25, 0.83], ["Te", "2e", 0.5941, 0.25, 0.8366], ["Te", "2e", 0.7365, 0.25, 0.4466]], "relaxed_in": "r²SCAN+rVV10", "starting_structure": "a measured one from the Crystallography Open Database"}, "values": {"energy_to_exchange_two_nearby_atoms_eV": 2.68}, "ground_state": {"method": "r²SCAN+rVV10", "program": "dft", "energy_above_hull_meV_per_atom": 0, "magnetic_order": "none"}, "notes_on_the_results": {"notes": ["The cheapest pair that stays exchanged is Te1–Zr (2.95 Å), whose exchange takes 2.68 eV.", "The exchanged Zr ends 2.1 Å from the site that it was given, so the energy is that of what the swap turns into, and not of a plain pair of antisites. The distances that shorten by 0.4 Å or more, to under 3.6 Å, are 1 Te–Zr from 3.94 to 2.77 Å, 1 Te–Zr from 3.75 to 2.79 Å, 1 Te–Zr from 5.00 to 3.00 Å and 1 Te–Zr from 4.20 to 3.45 Å. Besides, 1 Zr and 1 Te move by 2.0 to 2.1 Å.", "A learned potential (PET-OMat) gave DFT its first guesses. It also pushed the atoms around this pair to look for other minima, and the lowest that it reached in that way led DFT to a higher form. Also relaxed: Te1–Zr (2.95 Å) from a pushed guess, 0.51 eV higher; Te2–Zr (2.97 Å), 0.71 eV higher; Te3–Zr (2.98 Å), 2.26 eV higher; Te3–Zr (5.05 Å) from its first guess, 3.19 eV higher; Te3–Zr (5.05 Å) from a pushed guess, 3.27 eV higher. Part of that comparison is only on the relaxation's coarser k-points. Te3–Zr (3.16 Å) and Te3–Zr (3.17 Å) don't count, since on relaxing one of the two atoms goes back to its own site."]}, "run_times": {"this_property": ["The learned potential PET-OMat, relaxations of a supercell with an antisite pair, 2 runs (48 atoms): 38 s (1 defect position) and 64 s (5 defect positions) on 16 vCPUs (AMD EPYC).", "r²SCAN+rVV10 relaxation in a fixed cell, 14 runs (48 atoms, 16 k-points): from 71 s (5 steps) to 4.6 min (spin-polarised, 6 steps) on 16 vCPUs (AMD EPYC), summing to 35 min.", "r²SCAN+rVV10 single point, 16 runs: from 21 s (8 atoms, 720 k-points) to 6.2 min (48 atoms, 16 k-points, spin-polarised) on 16 vCPUs (AMD EPYC), summing to 35 min.", "r²SCAN+rVV10 single point (8 atoms, 96 k-points): 24 s on 4 vCPUs (AMD EPYC).", "r²SCAN+rVV10 single point, 2 runs (48 atoms, 120 k-points, spin-polarised): 7.3 to 7.7 min each on 32 vCPUs (AMD EPYC).", "Together these used 27 vCPU-hours.", "Its runs, timed or not, include those on the perfect crystal."]}}